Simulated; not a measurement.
{"formula": "ZrNb2Ir", "space_group": "F-43m", "property": "relaxed structure and formation energy", "method": {"name": "r²SCAN", "program": "dft", "known_error": "On alloys and other crystals with few anions or none in our tests, it missed measured formation enthalpies by 0.05 eV per atom and volumes by 1.5% on average. Its competing phases and elements may have used any of our builds. Put on one zero, their energies agreed within 0.13 meV per atom in nine of ten, but about one magnetic run in fifty ended in another state."}, "notes": ["A learned potential took the relaxation's first steps, and DFT finished it. No distortion of lower symmetry was looked for, except any that an order of spins or orbitals brings, so the crystal may be unstable against one.", "The values with spin–orbit coupling rest on a further run, with no atom moved. All the others leave it out.", "The hull is built from a list of measured and predicted phases of these elements, in the same method. Most of those were relaxed by a learned potential and then loosely by DFT, which in a few left the potential's cell as it was.", "In our tests the cohesive energies of 22 transition metals missed by 0.4 eV per atom on average, and a compound carries its elements' errors in proportion.", "The states at the Fermi level are averaged over about 0.1 eV.", "A label such as Nb1 counts that element's sites, in the structure's order.", "The formation energy is relative to ω-Zr (lower in r²SCAN than its usual form), bcc Nb and fcc Ir.", "Our list of phases has no other structure of this formula, so none was compared."], "values": {"formation_energy_eV_per_atom": -0.423, "energy_above_hull_meV_per_atom": 108, "cohesive_energy_eV_per_atom": 6.84, "band_gap_eV": 0.0, "states_at_fermi_level_per_eV_per_atom": 0.68, "unenhanced_sommerfeld_coefficient_mJ_per_K2_per_mol_of_atoms": 1.61, "density_g_per_cm3": 11.13, "volume_Å3_per_atom": 17.5, "magnetic_order": "none", "formation_energy_with_spin_orbit_eV_per_atom": -0.429, "band_gap_with_spin_orbit_eV": 0.0, "states_at_fermi_level_with_spin_orbit_per_eV_per_atom": 0.65, "dimensions_of_bonding": 3, "is_polar": false, "nearest_neighbours_Å": {"Nb–Nb": 2.83, "Zr–Ir": 2.83, "Zr–Nb": 2.83}, "neighbours": {"Zr": "10 Nb (4 at 2.83 and 6 at 3.27 Å) and 4 Ir at 2.83 Å", "Nb1": "4 Nb at 2.83 Å, 4 Ir at 2.83 Å and 6 Zr at 3.27 Å", "Nb2": "4 Zr at 2.83 Å, 4 Nb at 2.83 Å and 6 Ir at 3.27 Å", "Ir": "4 Zr at 2.83 Å and 10 Nb (4 at 2.83 and 6 at 3.27 Å)"}, "lowest_mixture_of_other_formulas": [{"formula": "Nb3Ir", "space_group": "Pm-3n", "share_of_atoms": 0.458, "formation_energy_eV_per_atom": -0.487, "structure_is_from": "the Materials Project"}, {"formula": "Zr2Ir", "space_group": "Pnma", "share_of_atoms": 0.375, "formation_energy_eV_per_atom": -0.765, "structure_is_from": "Alexandria"}, {"formula": "Nb15Ir", "space_group": "Pm-3m", "share_of_atoms": 0.167, "formation_energy_eV_per_atom": -0.126, "structure_is_from": "our own calculations"}], "energy_above_that_mixture_meV_per_atom": 108}, "structure": {"cell": {"a": 6.542}, "sites": [["Zr", "4a", 0, 0, 0], ["Nb", "4b", 0.5, 0.5, 0.5], ["Nb", "4c", 0.25, 0.25, 0.25], ["Ir", "4d", 0.75, 0.75, 0.75]], "relaxed_in": "r²SCAN", "before_relaxation": {"source": "a calculated one from the Open Quantum Materials Database", "space_group": "F-43m", "cell": {"a": 6.577}, "sites": [["Zr", "4a", 0, 0, 0], ["Nb", "4b", 0.5, 0.5, 0.5], ["Nb", "4c", 0.25, 0.25, 0.25], ["Ir", "4d", 0.75, 0.75, 0.75]]}}, "notes_on_the_results": {"notes": ["No lower state came from starting with parallel or opposed spins."]}, "run_times": {"relaxation_and_ground_state": ["The learned potential PET-MAD, first guess at the structure, which DFT may not use (4 atoms): 11 s on 4 vCPUs (AMD EPYC).", "r²SCAN single point, 7 runs: from 4 s (4 atoms, 8×8×8 k-mesh, light settings) to 26 s (8 atoms, 256 k-points, spin-polarised, light settings) on 4 vCPUs, summing to 74 s.", "r²SCAN relaxation, 2 runs (4 atoms, 4 steps): 9 s (8×8×8 k-mesh) and 14 s (15×15×15 k-mesh) on 4 vCPUs.", "r²SCAN single point with band energies (4 atoms, 9×9×9 k-mesh, bands at 108 k-points): 13 s on 4 vCPUs (Intel Xeon).", "r²SCAN single point with density of states (4 atoms, 2,000 k-points): 16 s on 4 vCPUs (Intel Xeon).", "r²SCAN+SOC single point with density of states (4 atoms, 2,000 k-points): 28 s on 16 vCPUs (Intel Xeon).", "Together these used 17 vCPU-minutes."]}}